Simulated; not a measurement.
{"molecule": "MgH(vinyl)", "what": "The cross section and rate for the ionisation of hydrido(vinyl)magnesium by electrons, with its polarisability, in the gas", "formula": "C2H4Mg", "ligands": {"vinyl": "vinyl"}, "about": "Each species is calculated as one molecule in vacuum, in its lowest form found. Molecules are chosen to fill series, and some have never been made.", "series": ["The ions of MH(vinyl), in the gas", "The ions of Mg(vinyl)X, in the gas", "The ions of MgHX, in the gas", "The ions of MgH₂₋ₙ(vinyl)ₙ, in the gas"], "method": {"structure": "The lowest form found of the neutral, a singlet, from starts that the learned potential OrbMol-v2 proposed. It was relaxed in ωB97X-D3(BJ), in PySCF.", "cross_section": "The binary-encounter-Bethe (BEB) model of Kim and Rudd (Phys. Rev. A 50, 3954), a formula with no fitted constant, on the binding and kinetic energies of Hartree–Fock orbitals from PySCF 2.15.1. Those are in def2-TZVP. The level with the largest share (96%) of the orbital that ωB97X-D3(BJ)'s ion lacks is moved to ωB97M-V's vertical ionisation energy, as is any that lies above that, and the others keep Hartree–Fock's energies, which are often too deep. The rates depend strongly on those levels, so they're rougher than the peak. It's the total over all the ions that a collision gives, but leaves out excitation followed by autoionisation. Orbitals of like energies are listed together. Atoms beyond Ne have that basis uncontracted, and SBKJC core potentials, after Huo and Kim (Chem. Phys. Lett. 319, 576). Ionisation from those cores is left out.", "on_G₀W₀'s_levels": "The same sum, on ωB97X-D3(BJ)'s orbitals in that basis, with their binding energies from PySCF's G₀W₀ (density-fitted, by analytic continuation), and with no level moved. Each estimates a band of the photoelectron spectrum, without spin–orbit coupling, though beyond about 20 eV a real band often breaks up into satellites. Levels that DFT puts deeper than 40 eV only keep DFT's energies, and are marked so. A level's make-up is Löwdin's, in the free atoms' orbitals.", "dipole_and_polarisability": "ωB97M-V without its VV10 term, in PySCF, with all electrons in x2c-TZVPPall and diffuse functions. The polarisability is the electronic part alone, from the dipole in small static fields."}, "checks_against_measurements": ["On 13 measured peak cross sections of main-group molecules (etchants, CO2 and halides of Si, Ga, Ge and Sn), BEB on Hartree–Fock's levels is off by a mean of 1.54 Å² (20.6%), and it misses the limits that were set beforehand (20% in values, 50% in their differences, and 85% of those with the right sign). Its mean signed error is -9.8%, and its largest is 3.71 Å². Its differences between related molecules are 38% off, and 10 of the 11 that are clearly not zero have the right sign. On those 13, BEB on G₀W₀'s levels is off by 22.7%, and misses the limits too. On 7 more (alcohols, oxides of nitrogen and C2H2), which are too few to judge, the two are off by 12.5% and 20.6%, or 16.1% and 19.5% with a rough value for SiMe4.", "The rates, and the cross sections away from the peak, aren't checked.", "On 240 measured photoelectron bands up to 20 eV, of 50 small closed-shell molecules with no metal (matched in order), G₀W₀ is off by a mean of 0.24 eV (1.6%) and at most 1.0 eV, which passes the limit of 3% that was set beforehand. On 58 measured first bands of closed shells, many with heavy atoms, G₀W₀ is off by a mean of 0.15 eV (1.3%) and at most 0.5 eV, which passes the limit of 3% that was set beforehand. Radicals' aren't checked.", "On 16 measured polarisabilities (of hydrides, halides, three metallocenes and OsO4), ωB97M-V is off by a mean of 0.31 Å³ (3.6%), which passes the limit of 6% that was set beforehand, as do its trends. It had no case like this one, so this counts as unchecked."], "vertical_ionisation_energy_eV": {"ωB97M-V": 9.27, "PBE0-D3(BJ)": 8.98, "r²SCAN-D4": 8.81, "B2GP-PLYP-D3(BJ)": 9.21, "CCSD(T)": 9.29}, "Hartree–Fock_orbitals_[binding_eV,kinetic_eV,electrons]": [[9.7, 24.4, 2], [10.0, 22.3, 2, "moved to the ionisation energy"], [11.3, 14.3, 2], [14.5, 32.0, 2], [16.4, 26.1, 2], [20.3, 32.9, 2], [27.2, 40.2, 2], [304.9, 436.0, 4]], "BEB_cross_section_Å²": {"10 eV": 0.189, "12 eV": 1.03, "15 eV": 2.45, "20 eV": 4.53, "30 eV": 7.06, "50 eV": 8.65, "70 eV": 8.68, "100 eV": 8.09, "200 eV": 6.04, "500 eV": 3.39, "1000 eV": 2.02}, "its_peak": {"eV": 60, "Å²": 8.75}, "BEB_rate_coefficient_for_Maxwellian_electrons_m³_per_s": {"kT = 2 eV": {"value": 4.7e-16, "with_the_methods'_highest_and_lowest_ionisation_energies": [4.7e-16, 5.5e-16]}, "kT = 3 eV": {"value": 3.2e-15, "with_the_methods'_highest_and_lowest_ionisation_energies": [3.2e-15, 3.6e-15]}, "kT = 5 eV": {"value": 1.7e-14, "with_the_methods'_highest_and_lowest_ionisation_energies": [1.7e-14, 1.9e-14]}, "kT = 10 eV": {"value": 7.6e-14, "with_the_methods'_highest_and_lowest_ionisation_energies": [7.5e-14, 7.9e-14]}}, "on_G₀W₀'s_levels": {"G₀W₀_levels_[binding_eV,kinetic_eV,electrons,make-up]": [[9.5, 24.0, 2, "50% C 2p, 40% H 1s"], [9.9, 26.4, 2, "98% C 2p"], [10.9, 13.2, 2, "55% H 1s, 27% Mg 3s"], [13.5, 32.6, 2, "64% C 2p, 29% H 1s"], [15.2, 26.3, 2, "68% C 2p, 27% H 1s"], [18.3, 33.8, 2, "32% C 2p, 32% H 1s"], [23.5, 40.8, 2, "67% C 2s"], [278.9, 435.5, 4, "99% C 1s", "DFT's"]], "BEB_cross_section_Å²": {"10 eV": 0.102, "12 eV": 0.95, "15 eV": 2.42, "20 eV": 4.66, "30 eV": 7.35, "50 eV": 9.01, "70 eV": 9.04, "100 eV": 8.42, "200 eV": 6.29, "500 eV": 3.53, "1000 eV": 2.1}, "its_peak": {"eV": 60, "Å²": 9.11}, "BEB_rate_coefficient_for_Maxwellian_electrons_m³_per_s": {"kT = 2 eV": 4.3e-16, "kT = 3 eV": 3.1e-15, "kT = 5 eV": 1.8e-14, "kT = 10 eV": 7.8e-14}, "agreement": "Its first level, at 9.50 eV, is 3% above ωB97M-V's vertical ionisation energy. Its peak is 4% above that on Hartree–Fock's levels, and its rate at kT = 3 eV is 3% below theirs."}, "in_ωB97M-V": {"dipole_moment_D": 0.43, "mean_polarisability_Å³": 8.34}, "atoms_in_ωB97X-D3(BJ)_Å": "Mg 0.000 0.000 0.000; H -0.335 -0.345 1.632; C 1.546 1.204 -2.246; C 0.470 0.460 -1.962; H 1.834 1.473 -3.264; H 2.212 1.595 -1.476; H -0.098 0.144 -2.841", "run_times": ["ωB97X-D3(BJ) relaxations of a neutral species, with its vibrations, and its single points in four functionals and with spin–orbit coupling, and its ions at that structure, its Hartree–Fock orbitals and its dipole in small fields, in PySCF (7 atoms): 143 s on 4 vCPUs (AMD EPYC).", "ωB97X-D3(BJ) single points of a neutral and its cation, with the neutral's Hartree–Fock orbitals and G0W0 levels, in PySCF (7 atoms): 17 s on 4 vCPUs (AMD EPYC)."]}